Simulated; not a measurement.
{"formula": "Ti2AgAu", "space_group": "Pmma", "property": "plasma frequency and Fermi velocity", "method": {"name": "r²SCAN", "program": "The DFT code and BoltzTraP2 26.3.1", "known_error": "In our tests on 28 metals, its plasma frequencies missed the measured ones by 13% in the median and were mostly too high, most of all in the magnets Fe and FeSn, at 1.7 and 2.6 times the measured."}, "notes": ["BoltzTraP2 interpolated the bands from 1760 irreducible k-points. The sums over the Fermi surface are at 300 K, without spin–orbit coupling. The plasma frequency is Drude's, unscreened. All electrons are taken to have one mean free path λ, which isn't calculated. Correlations that make electrons heavier are left out."], "values": {"plasma_frequency_eV": 3.27, "rms_fermi_velocity_1e5_m_per_s": 3.59, "resistivity_times_mean_free_path_1e-16_ohm_m2": 17.9, "lowest_plasma_frequency_eV": 2.52, "highest_plasma_frequency_eV": 3.91, "resistivity_times_mean_free_path_along_best_axis_1e-16_ohm_m2": 13.3, "resistivity_times_mean_free_path_along_worst_axis_1e-16_ohm_m2": 27.6}, "structure": {"cell": {"a": 4.639, "b": 4.64, "c": 6.244}, "sites": [["Ti", "2e", 0.25, 0, 0.1283], ["Ti", "2f", 0.25, 0.5, 0.8655], ["Ag", "2e", 0.25, 0, 0.6272], ["Au", "2f", 0.25, 0.5, 0.3593]], "relaxed_in": "r²SCAN", "starting_structure": "a calculated one from the Open Quantum Materials Database"}, "ground_state": {"method": "r²SCAN", "program": "dft", "energy_above_hull_meV_per_atom": 48, "magnetic_order": "none"}, "notes_on_the_results": {"notes": ["The plasma frequency is 3.91 eV along a, 3.21 along b and 2.52 along c, with a root mean square of 3.27. On their own k-mesh, these sums have 0.53 states per eV and atom at the Fermi level.", "The resistivity times λ is 13.3 × 10⁻¹⁶ Ω m² along a, 17.9 along b and 27.6 along c, with a harmonic mean of 17.9."]}, "run_times": {"this_property": ["r²SCAN single point with band energies (8 atoms, 350 k-points, bands at 96 k-points): 19 s on 4 vCPUs (Intel Xeon).", "r²SCAN single point with band energies, 6 runs (8 atoms, 350 k-points): from 7 s (bands at 260 k-points) to 22 s (bands at 1,760 k-points) on 16 vCPUs (AMD EPYC), summing to 72 s.", "BoltzTraP2, band interpolation and Boltzmann transport, 4 runs (8 atoms, 4 bands): from 4 s (96 irreducible k-points) to 17 s (1,760 irreducible k-points) on 4 vCPUs (AMD EPYC), summing to 29 s.", "Together these used 22 vCPU-minutes."]}}